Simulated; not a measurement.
{"formula": "Cs3BaPb2Cl9", "space_group": "P-3m1", "property": "electric field gradients and quadrupole couplings", "method": {"name": "r²SCAN+rVV10", "program": "dft", "known_error": "In our tests on 74 crystals, 83 quadrupole couplings of various elements lay typically 10% from the measured ones, and within 25% four times in five, though small ones can be far off."}, "notes": ["The gradients are for atoms at rest. Vzz is the tensor's principal value of largest size. A coupling is the size of eQVzz/h, for the isotope's tabulated quadrupole moment Q (Stone, IAEA, INDC(NDS)-0833, 2021). A site's number counts its element's sites in the structure's order.", "Spin–orbit coupling is left out, which can move the gradients at and beside Pb. In our tests it moved some heavy elements' by next to nothing, and Bi's in Bi₂Se₃ by over half.", "We haven't compared a gradient at Pb with measurement, so the known error doesn't cover it.", "The remaining notes are on the crystal's structure and ground state.", "Without spin–orbit coupling, the gap in r²SCAN+rVV10 of a halide of Tl or Pb is typically about 10% too narrow.", "With spin–orbit coupling a gap in r²SCAN+rVV10 is usually too narrow, so it needn't be nearer the real one than the gap without."], "structure": {"cell": {"a": 7.955, "c": 10.396}, "sites": [["Cs", "1a", 0, 0, 0], ["Cs", "2d", "1/3", "2/3", 0.2718], ["Ba", "1b", 0, 0, 0.5], ["Pb", "2d", "1/3", "2/3", 0.8351], ["Cl", "3e", 0.5, 0, 0], ["Cl", "6i", 0.1628, 0.8372, 0.6892]], "relaxed_in": "r²SCAN+rVV10", "starting_structure": "a calculated one from the Alexandria database"}, "values": {"sites": {"Cs1": {"Vzz_1e21_V_per_m2": -1.18, "asymmetry": 0.0, "isotope": "133Cs", "quadrupole_coupling_size_MHz": 0.098, "highest_NQR_line_MHz": 0.021}, "Cs2": {"Vzz_1e21_V_per_m2": 0.83, "asymmetry": 0.0, "isotope": "133Cs", "quadrupole_coupling_size_MHz": 0.069, "highest_NQR_line_MHz": 0.015}, "Ba": {"Vzz_1e21_V_per_m2": -8.57, "asymmetry": 0.0, "isotope": "137Ba", "quadrupole_coupling_size_MHz": 48.9, "highest_NQR_line_MHz": 24.4}, "Pb": {"Vzz_1e21_V_per_m2": 0.65, "asymmetry": 0.0}, "Cl1": {"Vzz_1e21_V_per_m2": 6.67, "asymmetry": 0.07, "Vzz_axis": "towards a neighbouring Pb", "isotope": "35Cl", "quadrupole_coupling_size_MHz": 13.2, "highest_NQR_line_MHz": 6.59}, "Cl2": {"Vzz_1e21_V_per_m2": 4.38, "asymmetry": 0.22, "Vzz_axis": "along its bonds to Ba and Pb", "isotope": "35Cl", "quadrupole_coupling_size_MHz": 8.65, "highest_NQR_line_MHz": 4.36}}}, "ground_state": {"method": "r²SCAN+rVV10", "program": "dft", "energy_above_hull_meV_per_atom": 64, "magnetic_order": "none"}, "notes_on_the_results": {"notes": ["By Löwdin's projections, Cl1's p orbital along the axis of Vzz holds 1.73 electrons, and the two across it 1.88 each on average; Cl2's p orbital along the axis of Vzz holds 1.75 electrons, and the two across it 1.88 each on average. These counts move charge from anions to cations, so they compare only between sites with like neighbours, and to about 0.03 electron. In our tests an imbalance of under 0.2 electron followed the gradient poorly."]}, "run_times": {"this_property": ["r²SCAN+rVV10 single point with electric field gradients (15 atoms, 100 k-points): 14 s on 16 vCPUs (Intel Xeon).", "r²SCAN+rVV10 single point (15 atoms, 100 k-points): 17 s on 16 vCPUs (Intel Xeon).", "Together these used 8.3 vCPU-minutes."]}}